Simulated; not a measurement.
{"formula": "ScSi", "space_group": "Cmcm", "property": "relaxed structure and ground state", "method": {"name": "r²SCAN", "program": "VASP 6.6.1", "in_general": "The crystal is relaxed with density functional theory in VASP, a plane-wave PAW code, using r²SCAN, a meta-GGA functional, with spin. DFT starts from a learned potential's guess (PET-MAD or PET-OMat) where that lies near the starting structure, and from the starting structure too where the guess goes far. A few collinear magnetic orders are tried wherever a moment survives, and the relaxation keeps the starting symmetry unless such an order lowers it. All this is at 0 K, for perfectly ordered crystals, without zero-point energy, spin–orbit coupling, a Hubbard U or long-range dispersion forces. VASP gives the energies, forces and stresses, and our own optimiser moves the atoms and the cell, with the stress corrected for the finite cutoff."}, "values": {"volume_Å3_per_atom": 18.07, "density_g_per_cm3": 3.36, "formation_energy_eV_per_atom": -0.867, "cohesive_energy_eV_per_atom": 5.21, "band_gap_eV": 0.0, "magnetic_order": "none"}, "structure": {"cell": {"a": 3.993, "b": 9.89, "c": 3.662}, "sites": [["Sc", "4c", 0, 0.139, 0.25], ["Si", "4c", 0, 0.4193, 0.25]], "relaxed_in": "r²SCAN", "starting_structure": "a calculated one from the Materials Project", "before_relaxation": {"space_group": "Cmcm", "cell": {"a": 3.994, "b": 9.907, "c": 3.667}, "sites": [["Sc", "4c", 0, 0.1392, 0.25], ["Si", "4c", 0, 0.4194, 0.25]]}}, "notes_on_the_results": {"notes": ["Relaxed ScSi: space group Cmcm, 4 atoms in the primitive cell, 18.07 Å³ per atom, 3.36 g/cm³", "Neighbours: Sc has 7 Si (5 at 2.77 and 2 at 2.95 Å) and 8 Sc (2 at 3.30, 4 at 3.49 and 2 at 3.66 Å). Si has 2 Si at 2.43 Å (98° apart) and 7 Sc (5 at 2.77 and 2 at 2.95 Å).", "Formation energy: −0.867 eV per atom, from hcp Sc (space group P6_3/mmc, ferromagnetic in r²SCAN, unlike the real metal; the moments lower it by about 40 meV per atom) and Si (space group Fd-3m).", "Cohesive energy: 5.21 eV per atom, from free atoms. The elements' own are Sc 4.02, Si 4.67.", "Magnetism: no moments. No lower state came from starting with parallel spins.", "Band gap (r²SCAN): none, so it is a metal. The density of states at the Fermi level, averaged over about 0.1 eV, is 0.49 per eV per atom."]}, "run_times": {"this_calculation": ["VASP, r²SCAN single point, 3 runs (4 atoms, light settings): from 35 s (336 k-points) to 64 s (336 k-points, spin-polarised) on 4 vCPUs (AMD EPYC), summing to 2.4 min.", "The learned potential PET-OMat, finite-difference Hessian to precondition DFT's relaxation, 2 runs (4 atoms): 9 to 11 s each on 4 vCPUs (AMD EPYC).", "VASP, r²SCAN relaxation (4 atoms, 256 k-points, 2 steps): 74 s on 4 vCPUs (AMD EPYC).", "VASP, r²SCAN relaxation (4 atoms, 1,600 k-points, 2 steps): 1.8 min on 16 vCPUs (AMD EPYC).", "VASP, r²SCAN single point with band energies (4 atoms, 560 k-points, bands at 256 k-points): 2.5 min on 4 vCPUs (AMD EPYC).", "Together these used 55 vCPU-minutes."]}}